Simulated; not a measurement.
{"formula": "Cu(C4H4N2)(SCN)", "space_group": "P2_1", "property": "dielectric response", "method": {"name": "r²SCAN perturbation theory for the field, and r²SCAN+rVV10 finite displacements for the vibrations, at 0 K", "program": "dft", "known_error": "In our tests against measurements, in r²SCAN, electronic permittivities under 5, in transition metals' compounds, were typically 10% off (4 crystals), and static ones under 20 were 4% off (85, mostly measured at room temperature), but no tested crystal was molecular or hydrogen-bonded."}, "notes": ["Harmonic stretches of bonds to H lie several per cent above the real ones.", "In our tests on crystals that have gaps under 1.5 eV and no Pb or Bi, the electronic permittivity was up to 40% off.", "Our six compounds of Cu had electronic permittivities 15 to 38% too high.", "Any group that turns in the real crystal, and would add to the static permittivity, is held here in one orientation.", "The indices and the reflectance, at normal incidence, hold well below the gap and above the vibrations, and the polarisability is by Clausius and Mossotti's relation. A single permittivity is a mean over directions, and the single index and the reflectance follow from the mean electronic permittivity. The principal indices are listed lowest first, and the birefringence is their spread.", "Tensors have x along a and y in the plane of a and b, and a Born tensor is that of the atom at its site's listed position, with a row for each direction of the field. An element's sites are numbered in the structure's order.", "The listed frequencies are harmonic, at Γ and transverse, with each degenerate set given once. Stability away from Γ wasn't calculated.", "The static permittivity is for a cell that keeps its shape, so it leaves out any part from a piezoelectric strain.", "The remaining notes are on the crystal's structure and ground state.", "r²SCAN+rVV10 puts Cu's and Ag's filled d levels too high, so such a compound's gap is typically 0.6 to 1.1 eV too narrow, and can close."], "caution": "Some of these results are doubtful; see the notes after them.", "values": {"static_permittivity": 4.61, "electronic_permittivity": 3.8, "ionic_permittivity": 0.81, "refractive_index": 1.95, "principal_refractive_indices": [1.712, 1.924, 2.182], "birefringence": 0.47, "reflectance_below_the_gap": 0.104, "electronic_polarisability_Å3_per_formula_unit": 18.1, "static_permittivity_tensor": [[4.3, 0, -0.05], [0, 5.27, 0], [-0.05, 0, 4.25]], "electronic_permittivity_tensor": [[3.0, 0, -0.21], [0, 4.76, 0], [-0.21, 0, 3.64]], "born_charges_e": [{"site": "Cu", "mean": 0.43, "tensor": [[0.77, -0.05, -0.07], [-0.15, 0.07, 0.32], [0.16, 0.32, 0.44]]}, {"site": "C1", "mean": 0.16, "tensor": [[0.12, -0.11, -0.01], [-0.04, 0.06, 0.1], [-0.09, 0.43, 0.31]]}, {"site": "C2", "mean": -0.08, "tensor": [[-0.05, 0.1, 0.01], [0.02, -0.06, -0.02], [0.14, -0.37, -0.12]]}, {"site": "C3", "mean": 0.58, "tensor": [[-0.3, 0.2, 0.02], [0.26, 2.14, -0.17], [-0.1, -0.73, -0.1]]}, {"site": "C4", "mean": 0.09, "tensor": [[-0.05, -0.06, 0.09], [-0.07, 0.3, -0.17], [0.01, -0.04, 0]]}, {"site": "C5", "mean": -0.04, "tensor": [[0.11, 0.06, -0.1], [0.03, -0.35, 0.16], [-0.04, 0.33, 0.12]]}, {"site": "N1", "mean": -0.43, "tensor": [[-0.33, -0.04, 0.02], [0.02, -0.38, -0.15], [0.05, 0.05, -0.58]]}, {"site": "N2", "mean": -0.01, "tensor": [[-0.35, 0.03, -0.02], [0.04, 0.13, -0.15], [-0.17, -0.65, 0.19]]}, {"site": "N3", "mean": -0.64, "tensor": [[-0.44, -0.09, 0.06], [-0.11, -0.91, -0.11], [0.07, 0.43, -0.57]]}, {"site": "H1", "mean": 0.12, "tensor": [[0.17, 0.02, 0], [0.01, 0.07, -0.05], [0.02, -0.03, 0.13]]}, {"site": "H2", "mean": 0.2, "tensor": [[0.19, 0.03, 0], [0.01, 0.24, 0.01], [0, 0, 0.16]]}, {"site": "H3", "mean": 0.15, "tensor": [[0.15, 0.02, 0.02], [0.02, 0.09, 0.03], [0, -0.03, 0.21]]}, {"site": "H4", "mean": 0.13, "tensor": [[0.16, 0.04, 0.01], [0.05, 0.14, -0.02], [0, 0, 0.08]]}, {"site": "S", "mean": -0.65, "tensor": [[-0.15, -0.1, -0.02], [-0.18, -1.54, 0.1], [-0.07, 0.34, -0.27]]}], "infrared_active_frequencies_cm-1": [32, 36, 57, 68, 74, 91, 92, 101, 108, 128, 136, 138, 153, 154, 159, 167, 168, 182, 187, 188, 203, 204, 220, 279, 300, 374, 379, 398, 401, 435, 438, 443, 449, 648, 649, 685, 686, 756, 757, 776, 779, 799, 806, 944, 946, 986, 990, 1000, 1004, 1025, 1028, 1081, 1082, 1092, 1094, 1094, 1097, 1161, 1167, 1235, 1235, 1310, 1311, 1428, 1429, 1479, 1480, 1591, 1591, 1600, 1601, 2133, 2141, 3156, 3156, 3184, 3184, 3202, 3202, 3209, 3210], "permittivity_that_each_adds": [0.05, 0.01, 0.08, 0.0, 0.03, 0.02, 0.0, 0.01, 0.1, 0.15, 0.05, 0.0, 0.1, 0.0, 0.0, 0.01, 0.03, 0.01, 0.01, 0.03, 0.01, 0.02, 0.01, 0.0, 0.0, 0.0, 0.01, 0.01, 0.0, 0.0, 0.0, 0.0, 0.0, 0.0, 0.0, 0.0, 0.0, 0.0, 0.01, 0.0, 0.0, 0.0, 0.02, 0.0, 0.0, 0.0, 0.0, 0.0, 0.0, 0.0, 0.0, 0.0, 0.0, 0.0, 0.0, 0.0, 0.0, 0.0, 0.0, 0.0, 0.0, 0.0, 0.0, 0.0, 0.0, 0.0, 0.0, 0.0, 0.0, 0.0, 0.0, 0.01, 0.0, 0.0, 0.0, 0.0, 0.0, 0.0, 0.0, 0.0, 0.0], "other_optical_frequencies_cm-1": [], "highest_polar_longitudinal_frequency_cm-1": 3210}, "structure": {"cell": {"a": 3.695, "b": 10.457, "c": 8.198, "beta": 98.17}, "sites": [["Cu", "2a", 0.2016, 0, 0.0967], ["C", "2a", 0.1078, 0.8489, 0.5483], ["C", "2a", 0.194, 0.7192, 0.5462], ["C", "2a", 0.2881, 0.2895, 0.0848], ["C", "2a", 0.3052, 0.6728, 0.404], ["C", "2a", 0.3201, 0.7581, 0.2753], ["N", "2a", 0.1264, 0.928, 0.4229], ["N", "2a", 0.2335, 0.8818, 0.2854], ["N", "2a", 0.2443, 0.1789, 0.097], ["H", "2a", 0.019, 0.893, 0.6557], ["H", "2a", 0.1707, 0.6583, 0.6508], ["H", "2a", 0.3812, 0.5738, 0.3914], ["H", "2a", 0.403, 0.7285, 0.1595], ["S", "2a", 0.3452, 0.4447, 0.0697]], "relaxed_in": "r²SCAN+rVV10", "starting_structure": "a measured one from the Crystallography Open Database"}, "ground_state": {"method": "r²SCAN+rVV10", "program": "dft", "energy_above_hull_meV_per_atom": 309, "magnetic_order": "none"}, "notes_on_the_results": {"notes": ["Light that passes straight through the layers has indices of 1.727 and 2.182, which differ by 0.455. The least direct gap is only 1.48 eV in r²SCAN+rVV10, whose gaps are usually too narrow, so the electronic permittivity and the figures that grow with it may be too large. In our tests r²SCAN's ε∞ was 7% above measurement in GaAs, but 29% in Cu₂O, whose band edge has d states.", "For a field straight across the layers the static permittivity is 4.25. Of the 0.81 that the ions add to the mean permittivity, 0.15 comes from the vibration at 128 cm⁻¹ (kinetic energy 40% N, 30% C and 21% Cu), 0.10 from that at 153 cm⁻¹ (42% N, 33% C and 13% Cu) and 0.10 from that at 108 cm⁻¹ (46% C, 28% N, 14% Cu and 11% H). The polar vibrations' mean frequency, weighted by what each adds and taken over inverse squares, is 82 cm⁻¹.", "The lowest optical vibration's kinetic energy is 58% Cu, 21% S and 16% N, and the highest one's 91% H.", "The remaining notes are on the crystal's structure and ground state.", "Its volume ends 7% smaller than in the measured structure from which it began. The calculation leaves out thermal and zero-point expansion."]}, "run_times": {"this_property": ["r²SCAN+rVV10 finite-difference Γ-point phonons with their ground state (28 atoms, 72 k-points): 24 min on 16 vCPUs (Intel Xeon).", "r²SCAN DFPT permittivity and Born charges with their ground state (28 atoms, 72 k-points, further k-points of its own for the field's response): 20 s on 16 vCPUs (AMD EPYC).", "Together these used 6.5 vCPU-hours."]}}